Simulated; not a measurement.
{"formula": "SrB6", "space_group": "Pm-3m", "property": "surface energy and work function", "of": {"face": "(1 0 0)", "terminations": ["Sr, with B at 0.85 Å beneath it as cut", "B, with 4 B at 1.24 Å beneath it as cut"]}, "method": {"name": "r²SCAN on a slab", "program": "dft", "known_error": "In our r²SCAN tests, work functions were 0.2 eV too low on average and up to 0.7 (37 faces of 16 crystals), and five elements' mean surface energies within 21% of measurement; compounds' are untested."}, "notes": ["The surface stress is rough: in our test on one face of a metal, it went from 0.8 to 1.9 N/m with the mesh and the thickness.", "The cut breaks 68.4 Sr–B (3.08 Å) and 5.7 B–B (1.70 Å) bonds per nm², for the two new faces together.", "The slab's two sides differ, so its energy and stress are their means, and any pair of numbers is in the order of the terminations.", "The slab is bare and stoichiometric. A learned potential (PET-OMat) chose its cut and starting positions, from which r²SCAN relaxed it, with its middle held. A reconstruction may have been missed, and no other thickness was tried."], "caution": "The crystal's structure or ground state is in some doubt; see the notes after the results.", "structure": {"cell": {"a": 4.189}, "sites": [["Sr", "1a", 0, 0, 0], ["B", "6f", 0.2035, 0.5, 0.5]], "relaxed_in": "r²SCAN", "starting_structure": "a measured one from the Crystallography Open Database", "slab": {"atoms": 28, "thickness_A": 16.8, "surface_cell": {"a": 4.19, "b": 4.19, "gamma": 90.0}}}, "values": {"mean_surface_energy_J_per_m2": 2.39, "work_function_eV": [2.9, 4.04], "mean_tensile_surface_stress_averaged_over_directions_N_per_m": -1.3, "outer_atoms_move_out_from_slab_middle_A": [{"Sr": -0.16}, {"B": -0.33}]}, "measured": ["Measured on SrB6 (Pm-3m): work function 2.845 eV (polycrystal, thermionic effective work function).", "Measured on SrB6 (Pm-3m): work function 2.67 eV (thermionic emission).", "Measured on SrB6 (Pm-3m): work function 2.67 eV (Richardson constant 0.14 A/cm2K2)."], "ground_state": {"method": "r²SCAN", "program": "dft", "energy_above_hull_meV_per_atom": 0, "magnetic_order": "none"}, "notes_on_the_results": {"notes": ["The slab has a gap of 0.14 eV, at whose middle the Fermi level is taken.", "Another cut of this face gives 2.74 J/m².", "The remaining notes are on the crystal's structure and ground state.", "The ground state's bands, in r²SCAN, touch or overlap only slightly, and that functional can close a real gap."]}, "run_times": {"this_property": ["The learned potential PET-OMat, first guess at the structure, which DFT may not use (7 atoms): 7 s on 4 vCPUs (AMD EPYC).", "The learned potential PET-OMat, screening and relaxations of candidate slabs, 3 runs (at most 128 atoms): from 44 s (1 face) to 3.4 min (7 faces) on 16 vCPUs, summing to 5.0 min.", "r²SCAN relaxation in a fixed cell, 4 runs (cell with vacuum): from 12 s (35 atoms, 49 k-points, 4 steps) to 41 s (56 atoms, 35 k-points, 7 steps) on 16 vCPUs (AMD EPYC), summing to 92 s.", "r²SCAN single point, 5 runs: from 12 s (35 atoms, 100 k-points, cell with vacuum) to 42 s (56 atoms, 70 k-points, cell with vacuum) on 16 vCPUs (AMD EPYC), summing to 1.9 min.", "r²SCAN single point (7 atoms, 2,704 k-points): 17 s on 4 vCPUs (AMD EPYC).", "r²SCAN single point (7 atoms, 2,700 k-points): 24 s on 4 vCPUs (Intel Xeon 6975P-C).", "r²SCAN single point (14 atoms, 1,600 k-points): 9 s on 16 vCPUs (AMD EPYC).", "r²SCAN single point with band energies, 2 runs (cell with vacuum): 18 s (28 atoms, 169 k-points, bands at 23 k-points) and 48 s (56 atoms, 70 k-points, bands at 22 k-points) on 16 vCPUs (AMD EPYC).", "Together these used 2.6 vCPU-hours.", "These runs were for 4 cuts of its faces together."]}}